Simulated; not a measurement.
{"formula": "CaCu6Al5", "space_group": "Fddd", "property": "optical response and colour of a metal", "method": {"name": "r²SCAN", "program": "dft", "known_error": "In our tests on 21 metals, its reflectance near 633 nm missed the measured one by 4 percentage points in the median, but by 19 to 28 in copper, TiN and AuAl₂, and in an earlier test by 38 in VN."}, "notes": ["The spectrum is that of independent particles, without local fields or spin–orbit coupling. The free electrons' damping isn't calculated, but taken as 0.1 eV. The transitions between bands are smeared by 0.1 eV, and their lifetimes, which would smooth peaks and dips, are left out.", "A reflectance is a flat surface's at normal incidence, and the colour is that of its mirror reflection in daylight. They and ε are means over polarisations. The film is free-standing and has that mean ε, and the sunlight is AM1.5G. The sphere is far smaller than the wavelength, and a value for a range is a mean over photon energy.", "r²SCAN puts the filled d bands of Cu too high, so any transitions from them begin too low, in a true metal by some tenths of an eV.", "The lowest plasmon is taken as the first energy at which ε₁ rises through zero with an ε₂ under 2, or under 5 if that zero is sharp. The strongest peak of energy loss can lie far higher. Over 8 eV ε₁ often grazes zero, so the plasmon can be many eV wide, and another zero could have counted. Its energy hasn't been tested against measurement."], "structure": {"origin_choice": 2, "cell": {"a": 6.534, "b": 14.135, "c": 14.985}, "sites": [["Ca", "8a", 0.125, 0.125, 0.125], ["Cu", "16d", 0.5, 0.5, 0.5], ["Cu", "32h", 0.0632, 0.0383, 0.3387], ["Al", "8b", 0.125, 0.125, 0.625], ["Al", "32h", 0.0754, 0.33, 0.0387]], "relaxed_in": "r²SCAN", "starting_structure": "a guess, made by putting other elements into another crystal's structure, and relaxing or resizing it with learned potentials"}, "values": {"unscreened_plasma_energy_of_free_electrons_eV": 3.96, "least_unscreened_plasma_energy_over_polarisations_eV": 3.22, "polarisation_of_plasmon_and_onset": "along b", "lowest_plasmon_eV": 15.19, "interband_onset_eV": null, "reflectance_percent": {"450 nm": 60, "550 nm": 63, "633 nm": 62, "650 nm": 62}, "permittivity_at_633_nm": {"ε1": -5.6, "ε2": 25}, "interband_ε2": {"0.5 eV": 82, "0.75 eV": 58, "1 eV": 51, "1.25 eV": 38, "1.5 eV": 30, "2 eV": 24, "3 eV": 15, "5 eV": 5.9}, "plasmonic_quality_−ε1/ε2_at_633_nm": 0.22, "colour_CIELAB": {"L*": 83, "a*": -2, "b*": 2, "C*": 2}, "sunlight_absorbed_by_an_opaque_piece_percent": 35, "daylight_through_a_10_nm_film_percent": 18, "width_of_hyperbolic_range_eV": 0.0, "absorption_of_a_small_sphere_in_water_um2_per_um3": {"400 to 700 nm": 13, "700 to 1350 nm": 4.2}, "mean_interband_ε2_from_800_to_2500_nm": 49}, "ground_state": {"method": "r²SCAN", "program": "dft", "energy_above_hull_meV_per_atom": 0, "magnetic_order": "none"}, "notes_on_the_results": {"notes": ["The free electrons' plasma energy is 3.96 eV (3.2 along a, 4.5 along b and 4.1 along c). The plasmon is given for light polarised along b, where the crystal conducts best. With the transitions between bands, the lowest plasmon lies at 15.19 eV, where that polarisation's ε₁ rises through zero and ε₂, with the free electrons' part, is 0.62.", "For light polarised along b, the ε₂ of the transitions between bands is already over 1 at 0.3 eV, the lowest energy that is looked at, so no onset is given. A clear window, in which it stays under 1 just above the plasmon, is looked for only where the plasmon lies under 5 eV.", "At 633 nm, depending on the polarisation, it reflects 64% along a, 62% along b and 58% along c, a contrast of 6 points.", "The absorption of a small sphere of it in water has no strong, clear peak between 0.5 and 5 eV, but rises to 90 μm² per μm³ by 5 eV. The sphere's plasmon needs ε₁ near −3.5 and a small ε₂.", "From 0.47 eV to 1.10 eV, ε₁ is negative for one polarisation and positive for another. But to count as hyperbolic it has to be larger in size than ε₂ in both, and no such range is 0.05 eV wide. Within that stretch it comes nearest at 0.76 eV, where ε is 25 + 61i along a, −34 + 65i along b and −28 + 57i along c."]}, "run_times": {"this_property": ["r²SCAN single point with independent-particle optics (24 atoms, 180 k-points, 90-point k-mesh for the optics, 258 bands, k·p interpolation between the k-points): 61 s on 16 vCPUs (AMD EPYC)."]}}